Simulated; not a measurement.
{"material": "ZrOsGe", "space_group": "P-62m (189)", "method": "Plane-wave PAW DFT in our DFT code, on a perfect, fully ordered crystal, which may really be disordered, or stable only at another pressure or temperature. The main method, r²SCAN, relaxed it at 0 K within its space group, and searched its primitive cell for a lower electronic or magnetic state. Its Fermi surface is in r²SCAN, PBEsol, LAK (the meta-GGA of Lebeda, Aschebrock and Kümmel), HSE06 and r²SCAN with spin–orbit coupling, all from that structure and any moments, with no further search. Spin–orbit coupling is left out unless it's named. The interpolated bands were cut into sheets at a row of energies, for a thermal mean at 295 K, and Chambers's formula was summed over the electrons' semiclassical orbits on them, without magnetic breakdown. Except in any section on phonons, the scattering isn't calculated. Every state is assumed to have either the same mean free path λ or the same relaxation time, whose size then cancels from the weak-field Hall coefficient.", "definitions": "The Hall tensor R is that of E = (R B) × J, and is negative for electrons. Its mean is a third of its trace. The Hall density is 1/|eR|, from that mean, and counts the carriers only for a single round pocket. ρλ is the resistivity times an equal path, and its mean is that of the mean conductivity. The Hall mobility is the size of the mean R over the mean resistivity, so in an anisotropic metal it mixes directions. It's left out where the anisotropy is extreme, or puts it above the mobility for every choice of axes. The ballistic conductance is per area of the named plane. x lies along a, y in the plane of a and b, and z at right angles to both.", "tests": "Our tests, as shares of a Hall tensor's largest component (or of 0.5e-10 m³/C, if that is more), for assumed scattering: in the main method, finer meshes and sheets moved about 4,000 metals' tensors at 0 K by a median 0.3%, about one in 100 by over 10%, and the worst by 56%. Our own sum over the triangles stands in for the orbits where the usual sheets failed, where ρλ differs over tenfold between directions, or where the tensors at 0 and 295 K lie very far apart. In PBEsol, VASP with BoltzTraP2 repeated 131 cells of up to 8 atoms within a median 2.5% for equal paths and 5% for equal times, though a tenth were over about 20% off, and the worst 73%. The finer settings moved the mean transverse magnetoresistance at 100 T nm by a median 0.3% of itself and up to 20%, where it's over 0.001%. HSE06's k-mesh is twice as coarse as the others', and neither it nor the phonons' meshes were tested.", "lab_check": "Our Hall coefficients missed their lab check, which was fixed beforehand for equal paths. In 15 nonmagnetic compounds at room temperature, two of them silicides and none an aluminide, the main method's differed from the measured ones by a median 59%, with one sign wrong, and 5 of 14 elements' signs were wrong too. For equal times the compounds' differed by 57%, with no sign wrong. With the phonons' own scattering they differed by 39%, with no sign wrong, in the 14 that gave a value. Most of the measurements are of films or were read off figures, and three doubtful ones were left out. Other studies of three of our worst misses, which we looked for only afterwards, differ from those used by up to tenfold and lie nearer to ours, so these figures may overstate our errors up to twofold.", "series": ["Crystals in P-62m with 1+2 Ge, 3 Os and 3 X in the primitive cell: Hall coefficients"], "doubts": ["Some of these results are doubtful; see the notes after them."], "with_the_phonons'_scattering": "Its phonons weren't calculated, so its stability is unchecked too.", "Hall_coefficient_at_295_K_for_assumed_scattering_1e-10_m3_C": {"r²SCAN": {"equal_mean_free_paths": {"field along a": -1.18, "field along c": -15.0, "mean": -5.8}, "equal_relaxation_times": {"field along a": 0.627, "field along c": -16.3, "mean": -5.03}}, "PBEsol": {"equal_mean_free_paths": {"field along a": -1.69, "field along c": -17.2, "mean": -6.85}, "equal_relaxation_times": {"field along a": 0.582, "field along c": -17.3, "mean": -5.37}}, "LAK": {"equal_mean_free_paths": {"field along a": -0.903, "field along c": -12.7, "mean": -4.85}, "equal_relaxation_times": {"field along a": 0.45, "field along c": -15.7, "mean": -4.95}}, "HSE06": {"equal_mean_free_paths": {"field along a": -0.957, "field along c": -20.5, "mean": -7.47}, "equal_relaxation_times": {"field along a": 0.891, "field along c": -20.2, "mean": -6.14}}, "r²SCAN with spin–orbit coupling": {"equal_mean_free_paths": {"field along a": -1.29, "field along c": -9.52, "mean": -4.04}, "equal_relaxation_times": {"field along a": 0.276, "field along c": -14.8, "mean": -4.75}}}, "its_mean_for_equal_paths": {"sign": "All 5 methods with a value have it negative, though they share that assumption.", "range_across_methods_1e-10_m3_C": 3.43, "as_percent_of_their_mean_size": 59.0}, "from_that_mean": {"r²SCAN": {"sign": "as of electrons", "Hall_density_1e22_per_cm3": 1.08, "Hall_density_per_atom": 0.179, "Hall_mobility_for_each_nm_of_path_cm2_V_s": 3.67}, "PBEsol": {"sign": "as of electrons", "Hall_density_1e22_per_cm3": 0.911, "Hall_density_per_atom": 0.151, "Hall_mobility_for_each_nm_of_path_cm2_V_s": 4.41}, "LAK": {"sign": "as of electrons", "Hall_density_1e22_per_cm3": 1.29, "Hall_density_per_atom": 0.214, "Hall_mobility_for_each_nm_of_path_cm2_V_s": 3.05}, "HSE06": {"sign": "as of electrons", "Hall_density_1e22_per_cm3": 0.836, "Hall_density_per_atom": 0.139, "Hall_mobility_for_each_nm_of_path_cm2_V_s": 4.59}, "r²SCAN with spin–orbit coupling": {"sign": "as of electrons", "Hall_density_1e22_per_cm3": 1.55, "Hall_density_per_atom": 0.257, "Hall_mobility_for_each_nm_of_path_cm2_V_s": 2.52}}, "by_band_in_r²SCAN_for_equal_paths": {"about": "The bands near the Fermi level, upwards in energy, but for those with next to no part. Two that a screw axis sticks together on a face of the zone count as one.", "bands": [{"percent_of_the_conductivity": 7.3, "part_of_the_mean_Hall_coefficient_1e-10_m3_C": 1.76}, {"percent_of_the_conductivity": 49.0, "part_of_the_mean_Hall_coefficient_1e-10_m3_C": -5.4}, {"percent_of_the_conductivity": 22.3, "part_of_the_mean_Hall_coefficient_1e-10_m3_C": -1.33}, {"percent_of_the_conductivity": 21.4, "part_of_the_mean_Hall_coefficient_1e-10_m3_C": -0.82}]}, "magnetoresistance": {"about": "The rise of the resistivity in a field, in % and to no finer than 0.001, for equal paths. It depends only on the field times the path. A mean is over fields and currents along x, y and z. These values have no lab check.", "transverse_mean": {"r²SCAN": {"100 T nm": 1.6, "1000 T nm": 48.0}, "PBEsol": {"100 T nm": 1.7, "1000 T nm": 52.0}, "LAK": {"100 T nm": 1.5, "1000 T nm": 45.0}, "HSE06": {"100 T nm": 1.5, "1000 T nm": 48.0}, "r²SCAN with spin–orbit coupling": {"100 T nm": 1.9, "1000 T nm": 52.0}}, "longitudinal_mean": {"r²SCAN": {"100 T nm": 0.58, "1000 T nm": 11.0}, "PBEsol": {"100 T nm": 0.77, "1000 T nm": 12.0}, "LAK": {"100 T nm": 0.56, "1000 T nm": 11.0}, "HSE06": {"100 T nm": 0.57, "1000 T nm": 11.0}, "r²SCAN with spin–orbit coupling": {"100 T nm": 0.76, "1000 T nm": 14.0}}, "in_r²SCAN_at_100_T_nm": {"field along x": {"current along x": 0.83, "current along y": 2.0, "current along z": 0.46}, "field along y": {"current along x": 2.0, "current along y": 0.8, "current along z": 0.46}, "field along z": {"current along x": 2.3, "current along y": 2.3, "current along z": 0.11}}}, "Fermi_surface": {"r²SCAN": {"rho_lambda_1e-16_ohm_m2": {"along a": 35.1, "along c": 7.54, "mean": 15.8}, "mean_speed_1e5_m_s": 5.3, "ballistic_conductance_1e15_S_m2": {"(0001)": 0.74, "(10-10)": 0.246, "(11-20)": 0.246, "(10-11)": 0.653}}, "PBEsol": {"rho_lambda_1e-16_ohm_m2": {"along a": 34.1, "along c": 7.42, "mean": 15.5}, "mean_speed_1e5_m_s": 4.97, "ballistic_conductance_1e15_S_m2": {"(0001)": 0.753, "(10-10)": 0.252, "(11-20)": 0.25, "(10-11)": 0.662}}, "LAK": {"rho_lambda_1e-16_ohm_m2": {"along a": 34.6, "along c": 7.63, "mean": 15.9}, "mean_speed_1e5_m_s": 5.35, "ballistic_conductance_1e15_S_m2": {"(0001)": 0.731, "(10-10)": 0.247, "(11-20)": 0.247, "(10-11)": 0.648}}, "HSE06": {"rho_lambda_1e-16_ohm_m2": {"along a": 38.4, "along c": 7.56, "mean": 16.3}, "mean_speed_1e5_m_s": 6.21, "ballistic_conductance_1e15_S_m2": {"(0001)": 0.731, "(10-10)": 0.229, "(11-20)": 0.229, "(10-11)": 0.642}}, "r²SCAN with spin–orbit coupling": {"rho_lambda_1e-16_ohm_m2": {"along a": 38.5, "along c": 7.4, "mean": 16.0}, "mean_speed_1e5_m_s": 5.04, "ballistic_conductance_1e15_S_m2": {"(0001)": 0.746, "(10-10)": 0.23, "(11-20)": 0.229, "(10-11)": 0.653}}}, "at_0_K": {"Hall_coefficient_1e-10_m3_C": {"r²SCAN": {"equal_mean_free_paths": {"field along a": -1.88, "field along c": -17.9, "mean": -7.23}, "equal_relaxation_times": {"field along a": 0.542, "field along c": -16.1, "mean": -5.0}}}, "largest_change_of_a_component_with_finer_meshes_and_sheets_in_r²SCAN": {"equal_mean_free_paths": {"1e-10_m3_C": 0.35, "percent_of_the_largest_component": 1.9}, "equal_relaxation_times": {"1e-10_m3_C": 0.13, "percent_of_the_largest_component": 0.8}}}, "copper_calculated_likewise": {"Hall_coefficient_at_295_K_1e-10_m3_C": {"with_the_phonons'_scattering": {"r²SCAN": -0.399, "PBEsol": -0.389, "RPBE": -0.477}, "equal_mean_free_paths": {"r²SCAN": -0.357, "PBEsol": -0.358, "LAK": -0.35, "HSE06": -0.375}, "equal_relaxation_times": {"r²SCAN": -0.452, "PBEsol": -0.453, "LAK": -0.444, "HSE06": -0.472}}, "transverse_magnetoresistance_at_100_T_nm_percent": {"r²SCAN": 0.027, "PBEsol": 0.027, "LAK": 0.027, "HSE06": 0.028}}, "structure_in_r²SCAN": {"conventional_cell": {"lengths_A": [6.7279, 6.7279, 3.8146], "angles_deg": [90.0, 90.0, 120.0]}, "primitive_vectors_A": [[6.7279, 0.0, 0.0], [-3.364, 5.8266, 0.0], [0.0, 0.0, 3.8146]], "fractional_sites": [["Zr", 0.4166, 0.0, 0.0], ["Zr", 0.0, 0.4166, 0.0], ["Zr", 0.5834, 0.5834, 0.0], ["Os", 0.7554, 0.0, 0.5], ["Os", 0.0, 0.7554, 0.5], ["Os", 0.2446, 0.2446, 0.5], ["Ge", 0.0, 0.0, 0.0], ["Ge", 0.3333, 0.6667, 0.5], ["Ge", 0.6667, 0.3333, 0.5]]}, "notes_on_the_results": {"doubts": ["In HSE06 the program warned of a possible lower state, with a gap or unpaired spins, though true metals can get that warning too. None was searched for.", "For a field along at least one axis, the Hall coefficient's sign depends on the scattering.", "In r²SCAN its ρλ differs 4.7-fold between directions, so a polycrystal's Hall coefficient can lie far from this mean."]}, "run_times": ["r²SCAN relaxation of the crystal, with a search for lower electronic states, in our DFT code (9 atoms): 281 s on 32 vCPUs (Intel Xeon).", "r²SCAN Fermi sheets at 295 K, with their orbits in a magnetic field, in our DFT code (9 atoms): 200 s on 16 vCPUs (Intel Xeon).", "r²SCAN Fermi sheets at 0 K, with their orbits in a magnetic field, in our DFT code, 2 runs (9 atoms): 45 to 84 s each on 16 vCPUs (AMD EPYC, AMD EPYC 9755).", "PBEsol Fermi sheets at 295 K, with their orbits in a magnetic field, in our DFT code (9 atoms): 249 s on 16 vCPUs (Intel Xeon).", "LAK Fermi sheets at 295 K, with their orbits in a magnetic field, in our DFT code (9 atoms): 123 s on 16 vCPUs (AMD EPYC).", "HSE06 Fermi sheets at 295 K, with their orbits in a magnetic field, in our DFT code (9 atoms): 249 s on 16 vCPUs (AMD EPYC 9755).", "r²SCAN with spin–orbit coupling Fermi sheets at 295 K, with their orbits in a magnetic field, in our DFT code (9 atoms): 246 s on 16 vCPUs (AMD EPYC)."]}